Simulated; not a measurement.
{"formula": "SrLaMgTaO6", "space_group": "F-43m", "property": "effective masses", "method": {"name": "r²SCAN without spin–orbit coupling or phonons, as the bare bands' conductivity masses, averaged over each edge's carriers at 300 K", "program": "The DFT code and BoltzTraP2 26.3.1"}, "notes": ["The distance to the next band is the least at one k-point, among the states within 0.1 eV of the edge.", "Spin–orbit coupling on its heavy atoms can change the masses markedly.", "The remaining notes are on the crystal's structure and ground state.", "In a wide-gap oxide of Ti, V, Nb, Ta, Mo or W, the gap in r²SCAN is typically 0 to 15% below the measured edge of absorption, by our tests."], "caution": "Some of these results are doubtful; see the notes after them.", "values": {"electron_mass_mₑ": 6.7, "electron_density_of_states_mass_mₑ": 11, "effective_density_of_conduction_states_at_300_K_per_cm3": 8.7e+20, "conduction_bottom_at": "X", "distance_to_the_next_conduction_band_eV": 0.08, "hole_mass_mₑ": 2.0, "hole_density_of_states_mass_mₑ": 5.9, "effective_density_of_valence_states_at_300_K_per_cm3": 3.6e+20, "valence_top_at": "Γ", "distance_to_the_next_valence_band_eV": 0.0}, "structure": {"cell": {"a": 7.956}, "sites": [["Sr", "4a", 0, 0, 0], ["La", "4b", 0.5, 0.5, 0.5], ["Mg", "4c", 0.25, 0.25, 0.25], ["Ta", "4d", 0.75, 0.75, 0.75], ["O", "24g", 0.5029, 0.25, 0.25]], "relaxed_in": "r²SCAN", "starting_structure": "a calculated one from the Alexandria database"}, "ground_state": {"method": "r²SCAN", "program": "dft", "energy_above_hull_meV_per_atom": 56, "magnetic_order": "none"}, "notes_on_the_results": {"notes": ["Three bands meet at the valence top, to within 5 meV.", "HSE06 puts the conduction bottom at Γ, so the electrons' masses may differ from these.", "The remaining notes are on the crystal's structure and ground state.", "The crystal lies 56 meV per atom above another structure of this formula, one from the Materials Project in space group Pc."], "on_the_method": {"known_error": "We have no test on bands as narrow as its electrons', whose masses depend strongly on the functional, and whose real carriers often hop as small polarons, while in our tests the holes' masses of nine semiconductors were 13% off HSE06's."}}, "run_times": {"this_property": ["r²SCAN single point with band energies, 3 runs (10 atoms, 4×4×4 k-mesh): from 9 s (bands at 22 k-points) to 21 s (bands at 149 k-points) on 4 vCPUs (AMD EPYC), summing to 48 s.", "r²SCAN single point with band energies, 2 runs (10 atoms, 4×4×4 k-mesh, bands at 320 k-points): 14 to 16 s each on 16 vCPUs (AMD EPYC).", "BoltzTraP2, band interpolation and Boltzmann transport (10 atoms, 13 bands, 268 irreducible k-points): 12 s on 4 vCPUs (AMD EPYC).", "Together these used 12 vCPU-minutes."]}}